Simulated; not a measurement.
{"formula": "Ba5Zn2", "space_group": "C2/c", "property": "magnetic ground state among collinear orders", "method": {"name": "r²SCAN", "program": "dft", "known_error": "On metals with no moment on V to Ni or in an f shell in our tests, it told rightly whether a magnet has a net moment or is an antiferromagnet in 4 of 7, gave moments to 7 of 18 that have no magnetic order, and made weak magnets' moments several times too large. Its competing phases and elements may have used any of our builds. Put on one zero, their energies agreed within 0.13 meV per atom in nine of ten, but about one magnetic run in fifty ended in another state."}, "notes": ["The moments are spins alone, and a site's is that within a sphere whose radius is about 0.4 of its atom's shortest bond.", "A label such as Ba2 counts that element's sites, in the structure's order.", "r²SCAN can give a metal moments that are too large, or that the real one lacks, and can choose the wrong order."], "caution": "Some of these results are doubtful; see the notes after them.", "values": {"magnetic_order": "antiferromagnetic", "kind_of_order_is_decided_in_this_method": true, "net_moment_μB_per_formula_unit": 0.0, "site_moments_μB": {"Ba2": [0.04, -0.04], "Ba3": [0.07, -0.07], "Zn": [0.24, -0.24]}, "list_of_orders": [{"order": "parallel spins (0.3 μB on only half of the Zn)", "energy_meV_per_magnetic_atom": -7.4}, {"order": "the ground state's order (spins opposed in all of the Zn–Zn pairs at 5.36 Å, none at 5.41 Å and none at 5.99 Å)", "energy_meV_per_magnetic_atom": -5.8}, {"order": "parallel spins", "energy_meV_per_magnetic_atom": 0}, {"order": "parallel spins (0.1 μB on Zn)", "energy_meV_per_magnetic_atom": 5.0}]}, "structure": {"cell": {"a": 19.823, "b": 8.012, "c": 8.525, "beta": 98.38}, "sites": [["Ba", "4e", 0, 0.0605, 0.25], ["Ba", "8f", 0.0939, 0.3901, 0.9346], ["Ba", "8f", 0.2146, 0.07, 0.3213], ["Zn", "8f", 0.1066, 0.2078, 0.5718]], "relaxed_in": "r²SCAN", "starting_structure": "a calculated one from the Alexandria database"}, "ground_state": {"method": "r²SCAN", "program": "dft", "energy_above_hull_meV_per_atom": 41}, "notes_on_the_results": {"notes": ["By their coarse meshes of k-points, the list's energies can be several meV off.", "Spins are opposed in all of the Zn–Zn pairs at 5.38 Å and in none at 5.41 Å. The spins form (100) layers 4.2 to 5.6 Å apart, two up and two down.", "This is the lowest state found from ten collinear starts. The list's distances and energies, per Zn, are from rougher runs with fewer k-points, on the structure relaxed from parallel spins. With the two compared states relaxed and with the full k-points, this state lies 12.7 meV per Zn below the state that is the list's zero. The list leaves out further states, from +10.1 up."]}}